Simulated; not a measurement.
{"fragment": "Ta(CH3)3Cl2", "formula": "TaC3H9Cl2", "covered_by": "H*, 24 in the cell, or 17.2 a nm²", "face": "Al₃Ta(110)", "about": "Part of a network of reactions for the thermal atomic layer deposition of Al3Ta on itself. The slab was cut from the crystal at rev-vdW-DF2's lattice (a = 3.846, c = 8.550 Å), and is 8.1 Å thick, with its lowest 57% of atoms held and Al outermost. In rev-vdW-DF2 it had the lowest surface energy of 23 endings of 9 low-index faces that aren't polar, each in its smallest cell, at chemical potentials midway between those of the film's equilibria with its two neighbouring solids. In rev-vdW-DF2's tests of this slab with Cl, CO and an adatom, a finer k-mesh than the energies' moved an energy of adsorption by up to 0.01 eV (0.7%), a wider cell (where the site was the same) by 0.01 eV (0.6%), and more held layers by 0.04 eV (2.3%), where the percentages are of those energies' mean size.", "method": "Plane-wave PAW DFT in our DFT code. rev-vdW-DF2 made the structures and vibrations, from starts that learned potentials proposed, and r²SCAN+rVV10, optB88-vdW and RPBE are single points on those structures. optB88-vdW is close kin to rev-vdW-DF2, so their agreement shows little. RPBE has no dispersion, so it binds large fragments too weakly, to the slab and to each other. A star marks what is adsorbed. Energies are electronic, with no zero-point energy unless they say so. PET-MAD ran with D3 dispersion. The slab is Al66Ta18, with its lowest 48 atoms held, in a cell of 1.40 nm² by 27.5 Å, with a dipole correction. Its k-mesh is 2×2 shifted for structures and 3×3 for energies, which are extrapolated from a Gaussian smearing of 0.2 eV. Each energy had a search for lower electronic states. rev-vdW-DF2's also tested for a magnet, and the other methods have spin only where it found one. In a bond or a structure the slab's atoms are marked (s) and the layer's (l), and z is from the slab's highest atom under the layer alone. Atoms count as bonded within 1.22 times the sum of their covalent radii plus 0.1 Å, and hollows of different stacking aren't told apart. Wavenumbers are with the slab held still, so by the reduced mass the stretch of a bond to one of its atoms is too low, by up to about half where that atom is much the lighter. The layer is held still too, so the stretch of a heavy atom's bond to one of its light atoms can be several times too low. The layer's copies are spectators, and whatever the equation names is added to them. Every structure has that same count, which stay whole on the slab but are arranged anew, and its energy is taken against the layer alone, as its own search arranged it, which needn't be the lowest way. What is added can squeeze the spectators into the rest of a small cell, which can cost more than on a wide face at this coverage. Only a metal atom that is added, bare or in a complex, may bond to spectators, and not if one of its ligands is their like. Any other bond to one counts as another species, and so as another step. Whether such a layer would form, or last at a process's temperature, isn't tested here.", "the_layer_alone_in_rev-vdW-DF2": {"copies_by_their_bonds": {"H to 2 Al": 11, "H to 1 Al and 1 Ta": 6, "H to 1 Al": 3, "H to 2 Al and 1 Ta": 2, "H to 1 Ta": 2}, "copies_under_a_slab_atom": 1, "it_rebuilds_the_face": "It moves atoms of the slab by up to about 1.6 Å."}, "known_errors": ["Against 9 binding energies of H, O and small molecules on Ru, Rh and Ir, derived from measurements, the mean absolute error was 0.33 eV (29% of the mean size) in rev-vdW-DF2, 0.49 (43%) in r²SCAN+rVV10, 0.33 (29%) in optB88-vdW and 0.29 (25%) in RPBE. In rev-vdW-DF2, all of them were too strong. RPBE's error is mostly that of NH₃ and two alkanes, which it binds too weakly or not at all. In rev-vdW-DF2, 7 differences between them of over 0.2 eV (0.61 on average) were 25% off, and 100% had the right sign. So rev-vdW-DF2 missed our pass mark (0.2 eV and 25%, with differences under 50% off and 85% right in sign). Trends between faces are barely tested. No measured case had a halogen, a precursor or a large ligand, or was on Mo or a compound.", "In all 26 whole reactions that were checked against tabulated enthalpies (of metal halides, carbonyls and RuO₄), all four methods put the way from the gaseous precursor to the film too far uphill, by a mean 1.6 to 1.9 eV a molecule (47% to 57% of the mean size). Their spread doesn't show this error, and how it's shared among the steps is unknown.", "That check is of clean faces. Among spectators only two values were checked, water's binding among O on Ru and CO's barrier to burning among O on Rh (with 0.44 of a layer, against the measured 0.5), and the mean absolute error was 0.18 eV (20% of the mean size) in rev-vdW-DF2, 0.33 (37%) in r²SCAN+rVV10, 0.18 (21%) in optB88-vdW and 0.27 (30%) in RPBE. These are too few for a pass.", "A lower arrangement may exist. A fragment that is no step's reactant has seldom had such a start.", "Of 161 random states and tops on covered faces, a search twice as long from another seed found one lower by over 0.1 eV for 29 (18%), by 1.12 eV at most, and only a higher one for 25. It found one for 1 of the 2 that had none.", "In 14 random cases with no spin in the narrower cells, VASP's r²SCAN+rVV10 gave the saddles' heights over their two ends within 0.008 eV of this program's on average (1.0% of their mean size), and 0.04 eV at worst."], "search": "The learned potential PET-MAD relaxed 112 starts, and then 64 changes to the lowest. The starts brought the free molecule down onto the layer or into a hole in it, or took its poses from the clean face, so a lower form may lie behind a barrier. Some were set aside, as two spectators came within bonding distance (9 starts). Another learned potential relaxed the lowest again. DFT relaxed 7 of the proposed structures.", "reaction": "Ta(CH3)3Cl2(g) → Ta(CH3)3Cl2*", "its_energy_eV": {"covered": {"rev-vdW-DF2": -0.69, "r²SCAN+rVV10": -0.92, "optB88-vdW": -0.77, "RPBE": 0.49, "range": "1.41 eV, 197% of their mean size (0.23 eV without RPBE)", "signs": "differ, but only by RPBE's"}, "clean": {"rev-vdW-DF2": -0.57, "r²SCAN+rVV10": -0.56, "optB88-vdW": -0.66, "RPBE": 0.19}}, "rise_from_the_clean_face_eV": {"rev-vdW-DF2": -0.12, "r²SCAN+rVV10": -0.35, "optB88-vdW": -0.11, "RPBE": 0.3, "range": "0.65 eV, 295% of their mean size (0.24 eV without RPBE)", "signs": "differ, but only by RPBE's"}, "in_rev-vdW-DF2": {"bonded": "Cl to 1 Al; Ta to a spectator's H", "bonded_on_the_clean_face": "Cl to 1 Al", "bonds_to_the_slab_Å": {"Cl15–Al(s)": [2.32]}, "own_bonds_Å": {"Ta1–C2": 2.15, "Ta1–C6": 2.13, "Ta1–C10": 2.17, "Ta1–Cl14": 2.31, "Ta1–Cl15": 2.68}, "bader_charge_e": -0.21, "bader_charges_e": {"Ta1": 2.25, "C2": -0.44, "C6": -0.44, "C10": -0.42, "Cl14": -0.54, "Cl15": -0.74}, "work_function_eV": {"the_layer_alone": 4.42, "with_it": 4.29}, "to_the_nearest_spectators_Å": ["Ta1–H(l) 1.89", "H11–H(l) 2.30", "H12–H(l) 2.36"], "structure_Å": "Ta1 0.00 0.00 2.74; C2 -1.58 -0.78 3.96; H3 -2.38 -1.18 3.31; H4 -1.25 -1.59 4.63; H5 -2.01 0.02 4.58; C6 -1.36 1.53 2.14; H7 -1.66 2.06 3.06; H8 -2.25 1.27 1.56; H9 -0.75 2.24 1.53; C10 0.24 -2.09 2.25; H11 1.07 -2.25 1.54; H12 -0.67 -2.57 1.84; H13 0.50 -2.60 3.19; Cl14 1.18 0.83 4.54; Cl15 2.39 0.43 1.60; Al(s) 2.60 0.16 -0.70; H(l) -0.11 -0.12 0.86; H(l) 0.97 -3.07 -0.61; H(l) -1.62 -4.02 0.24"}, "notes_on_the_results": {"doubts": ["Ta(CH3)3Cl2*, with the layer, moves an atom of the slab by about 1.59 Å, so it doesn't simply lie on the face as that was cut."]}, "run_times": ["a search for a fragment's layers with the learned potential PET-MAD (117 atoms): 1,854 s on 16 vCPUs (AMD EPYC).", "anneals by molecular dynamics, and relaxations with a learned potential, and not DFT (108 atoms): 93 s on one shared H100.", "relaxations with a learned potential, and not DFT, 2 runs (108 to 123 atoms): 1 to 3 s each on one shared H100.", "rev-vdW-DF2 relaxation of a slab in our DFT code, 12 runs (108 to 123 atoms): 49 to 1,113 s each on 16 vCPUs (AMD EPYC, Intel Xeon).", "rev-vdW-DF2 single point on a slab in our DFT code, with a search for lower electronic states, 5 runs (108 to 123 atoms): 101 to 528 s each on 16 vCPUs (AMD EPYC, Intel Xeon).", "a search for a fragment's poses with the learned potential PET-MAD (99 atoms): 643 s on 16 vCPUs (AMD EPYC).", "a search for a fragment's poses among spectators with the learned potential PET-MAD (123 atoms): 1,368 s on 16 vCPUs (Intel Xeon).", "r²SCAN+rVV10 single point on a slab in our DFT code, with a search for lower electronic states, 2 runs (108 to 123 atoms): 321 to 330 s each on 16 vCPUs (Intel Xeon).", "optB88-vdW single point on a slab in our DFT code, with a search for lower electronic states, 2 runs (108 to 123 atoms): 83 to 209 s each on 16 vCPUs (Intel Xeon).", "RPBE single point on a slab in our DFT code, with a search for lower electronic states, 2 runs (108 to 123 atoms): 35 to 74 s each on 16 vCPUs (AMD EPYC, Intel Xeon).", "rev-vdW-DF2 force constants of an adsorbate by finite differences in our DFT code, 3 runs (123 atoms): 708 to 934 s each on 16 vCPUs (Intel Xeon)."]}